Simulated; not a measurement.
{"molecule": "Nb(SH)2", "what": "How bis(sulfanyl)niobium ionises, takes up an electron and breaks into ions, in the gas", "formula": "H2NbS2", "ligands": {"SH": "sulfanyl"}, "about": "Each species is calculated as one molecule in vacuum, in its lowest form found. Molecules are chosen to fill series, and some have never been made.", "series": ["The ions of M(SH)2, in the gas", "The ions of NbX2, in the gas", "The ions of Nb(SH)ₙ, in the gas", "Ions by the loss of SH from M(SH)2, in the gas", "Ions by the loss of X from NbX2, in the gas", "Ions by the loss of SH from Nb(SH)ₙ, in the gas"], "method": {"program": "PySCF 2.15.1, with density fitting. Our own code converges most of its orbitals, by direct minimisation, moves the atoms, and does some of its sums in a faster order.", "structures": "Relaxed in ωB97X-D3(BJ) and def2-TZVP (def2-SVP on C and H past 12 atoms), with core potentials beyond Kr, and with diffuse s and p functions for an anion. Differences of its forces gave the harmonic vibrations. Hirshfeld's charges and spins rest on spherical, spin-restricted Hartree–Fock atoms in their ground configurations, with fractional fillings.", "search": "A neutral's shapes, conformers and spins were searched with the learned potential OrbMol-v2, and then with DFT. Each ion was relaxed in its likely spins, first in def2-SVP, from the neutral's structure, from forms that the potential proposed and, with up to 8 atoms, from stretched and bent ones. It's the lowest form that any start reached, even if its bonds changed. Other isomers weren't searched for, and may lie lower.", "energies": "Differences of single points on those structures, with all electrons and scalar relativity (X2C), in x2c-TZVPPall with diffuse s, p and d functions (on H, x2c-TZVPall with a diffuse s). Each electronic state is the lowest found in ωB97X-D3(BJ), and the other methods start from it. Open shells are unrestricted, and so is a singlet where that was found to lower it. The main method is ωB97M-V, whose VV10 term is added after convergence, and B2GP-PLYP is a double hybrid. Each species has the spin that is lowest in ωB97M-V, unless all three other functionals put another lower. PBE0, and r²SCAN more so, tend to spread a hole or an extra electron too widely, which makes such ions too stable. An anion counts only if it holds its electron, in ωB97M-V and at its own structure, since the energy of one that doesn't depends on the basis.", "CCSD(T)": "On BHandHLYP's determinant of the same state, in x2c-QZVPPall with diffuse s to f functions (on H, x2c-TZVPPall with diffuse s and p). The empty orbitals are cut to the natural ones with fillings over about 10⁻⁴, and MP2 adds the rest. The valence is correlated, with the outer core of groups 1 to 12 and the filled d shell of groups 13 and 14. It isn't extrapolated to a complete basis.", "shared_terms": "Every method's value includes the same spin–orbit shift, from two-component X2C with Boettger's screening, in a split-valence basis, with 30% exact and 70% non-collinear Slater exchange, whose spin part is scaled where a transition metal's spin would otherwise change. In tests that scaling itself lowered a state by up to 0.14 eV (2% of an ionisation energy), and which states had it isn't recorded. The shift can also miss much of a degenerate level's lowering, which matters most in small radicals of heavy metals. Adiabatic values and thresholds are for 0 K, with the same unscaled zero-point energies. Vertical ones have none. An affinity is positive where the anion lies below the neutral.", "neutrals_whose_search_was_refined_in_PBE0-D3(BJ)_in_dft": ["SH"]}, "checks_against_measurements": ["On 24 measured vertical ionisation energies of transition metals' compounds (d⁰ and d¹⁰ halides and oxides, metallocenes and two carbonyls), ωB97M-V is off by a mean of 0.22 eV (2.3%), which passes the limit of 5% that was set beforehand, as do its trends. It had no case like this one, so this counts as unchecked.", "On 23 measured adiabatic ionisation energies of transition metals' compounds (small oxides, carbonyls, Cp compounds and three monofluorides), ωB97M-V is off by a mean of 0.22 eV (2.9%), which passes the limit of 5% that was set beforehand, as do its trends. It had no case like this one, so this counts as unchecked.", "On 36 measured adiabatic electron affinities of transition metals' compounds (mostly oxides and carbonyls, with only two halides), ωB97M-V is off by a mean of 0.20 eV (9.8%), which passes the limit of 12% that was set beforehand, as do its trends. It had no case like this one, so this counts as unchecked.", "On 14 measured vertical detachment energies (two thirds of them of metal halides' closed-shell anions), ωB97M-V is off by a mean of 0.13 eV (2.7%), but that is too few to judge. It gave no value for 1 more. Its mean signed error is -2.0%, and its largest is 0.22 eV. Its differences between related molecules are 17% off, and 5 of the 5 that are clearly not zero have the right sign. The other methods' mean errors are PBE0-D3(BJ) 11.1% on 14, r²SCAN-D4 15.0% on 14, B2GP-PLYP-D3(BJ) 5.4% on 14, CCSD(T) 1.2% on 14.", "On 16 measured thresholds of dissociative ionisation (of halomethanes, three hydrides and three carbonyls), ωB97M-V is off by a mean of 0.25 eV (2.1%), which passes the limit of 3% that was set beforehand, as do its trends. It had no case like this one, so this counts as unchecked.", "Vertical affinities and the other thresholds have no check of their own."], "check_of_the_search": "120 of these molecules, of up to 25 atoms, were drawn at random and calculated again from other starts, with twice the search. Of 63 main-group ones, 59 kept their ionisation energies and adiabatic affinity within 0.05 eV (about 0.5% of an ionisation energy), and in 1 a value changed by over 0.2 eV or only one search found the ion. Of 57 with a transition metal, 54 kept their ionisation energies and adiabatic affinity within 0.05 eV (about 0.5% of an ionisation energy), and in none a value changed by over 0.2 eV or only one search found the ion.", "check_in_a_second_code": "Psi4 1.11 repeated ωB97M-V's single points for 56 small molecules drawn at random, from its own first guess and with no search for the electronic state. Of 99 adiabatic ionisation energies and affinities, 88 agree within 0.02 eV (about 0.2% of an ionisation energy, or 1% of an affinity), and 9 differ by over 0.1 eV. In 8 of those Psi4's total energies are the higher, as they would be if it stopped in a higher state. The median difference is 0.3 meV. ", "doubts": ["Some of these results are doubtful; see the notes after them."], "ionisation": {"vertical_ionisation_energy": {"eV": {"ωB97M-V": 7.65, "PBE0-D3(BJ)": 7.71, "r²SCAN-D4": 7.69, "B2GP-PLYP-D3(BJ)": 7.66, "CCSD(T)": 7.78}, "agreement": "They agree on its sign, and span 0.13 eV (2% of ωB97M-V's).", "of_which_eV": {"spin–orbit": -0.01}}, "adiabatic_ionisation_energy": {"eV": {"ωB97M-V": 7.35, "PBE0-D3(BJ)": 7.29, "r²SCAN-D4": 7.22, "B2GP-PLYP-D3(BJ)": 7.2, "CCSD(T)": 7.33}, "agreement": "They agree on its sign, and span 0.15 eV (2% of ωB97M-V's).", "of_which_eV": {"zero-point": 0.02, "spin–orbit": 0.0}}, "the_ion's_relaxation_from_the_neutral's_structure_in_ωB97M-V_eV": -0.33, "the_orbital_that_is_emptied_in_ωB97M-V": {"percent_on": {"Nb 4d": 56, "Nb 5s": 34, "S 3p": 5}, "rms_radius_Å": 1.6, "without_that_electron_it_is_a": "triplet"}}, "attachment": {"vertical_electron_affinity": {"eV": {"ωB97M-V": 1.25, "PBE0-D3(BJ)": 0.99, "r²SCAN-D4": 0.92, "B2GP-PLYP-D3(BJ)": 1.09, "CCSD(T)": 1.25}, "agreement": "They agree on its sign, and span 0.33 eV (26% of ωB97M-V's).", "of_which_eV": {"spin–orbit": 0.0}}, "adiabatic_electron_affinity": {"eV": {"ωB97M-V": 1.43, "PBE0-D3(BJ)": 1.49, "r²SCAN-D4": 1.46, "B2GP-PLYP-D3(BJ)": 1.38, "CCSD(T)": 1.45}, "agreement": "They agree on its sign, and span 0.11 eV (8% of ωB97M-V's).", "of_which_eV": {"zero-point": 0.0, "spin–orbit": 0.0}}, "anion's_vertical_detachment_energy": {"eV": {"ωB97M-V": 1.8, "PBE0-D3(BJ)": 1.92, "r²SCAN-D4": 1.9, "B2GP-PLYP-D3(BJ)": 1.78, "CCSD(T)": 1.84}, "agreement": "They agree on its sign, and span 0.14 eV (8% of ωB97M-V's).", "of_which_eV": {"spin–orbit": -0.01}}, "the_ion's_relaxation_from_the_neutral's_structure_in_ωB97M-V_eV": -0.19, "the_extra_electron's_orbital_in_the_relaxed_anion_in_ωB97M-V": {"percent_on": {"Nb 4d": 85, "Nb 5s": 4}, "rms_radius_Å": 1.6, "without_that_electron_it_is_a": "quartet"}}, "breaking": {"a_threshold_is": "The least energy that an electron has to bring, for two parts at rest in their lowest forms. An ion can appear later than that, since no barrier or rate of breaking is calculated, and attachment happens only at the molecule's resonances, which aren't calculated either. A negative threshold means that the step gives out energy. To break a bond into neutrals or an ion pair, an electron usually has to excite the molecule first, which can take several eV more than the energy given. Only the breaks that are listed were calculated, and another, such as one within a ligand or the loss of H2 or HX, may need less.", "breaks": [{"parts": [{"species": "Nb(SH)", "name": "(sulfanyl)niobium", "spins": {"Nb(SH)": "quintet", "Nb(SH)⁺": "quartet", "Nb(SH)⁻": "quartet"}, "in_ωB97M-V_eV": {"adiabatic ionisation energy": 6.91, "adiabatic electron affinity": 0.93}}, {"species": "SH", "name": "sulfanyl radical", "spins": {"SH": "doublet", "SH⁺": "triplet", "SH⁻": "singlet"}, "in_ωB97M-V_eV": {"adiabatic ionisation energy": 10.39, "adiabatic electron affinity": 2.27}}], "thresholds": [{"bond dissociation energy at 0 K": "Nb(SH)2 → Nb(SH) + SH", "eV": {"ωB97M-V": 3.69, "PBE0-D3(BJ)": 3.64, "r²SCAN-D4": 3.64, "B2GP-PLYP-D3(BJ)": 3.78, "CCSD(T)": 3.78}, "agreement": "They agree on its sign, and span 0.14 eV (4% of ωB97M-V's).", "of_which_eV": {"zero-point": -0.06, "spin–orbit": -0.02}}, {"dissociative ionisation": "e⁻ + Nb(SH)2 → Nb(SH)⁺ + SH + 2 e⁻", "eV": {"ωB97M-V": 10.6, "PBE0-D3(BJ)": 10.7, "r²SCAN-D4": 10.76, "B2GP-PLYP-D3(BJ)": 10.72, "CCSD(T)": 10.81}, "agreement": "They agree on its sign, and span 0.21 eV (2% of ωB97M-V's).", "of_which_eV": {"zero-point": -0.06, "spin–orbit": -0.03}, "dissociation_energy_of_Nb(SH)2⁺_into_these_in_ωB97M-V_eV": 3.25}, {"dissociative ionisation": "e⁻ + Nb(SH)2 → Nb(SH) + SH⁺ + 2 e⁻", "eV": {"ωB97M-V": 14.08, "PBE0-D3(BJ)": 13.99, "r²SCAN-D4": 14.01, "B2GP-PLYP-D3(BJ)": 14.07, "CCSD(T)": 14.13}, "agreement": "They agree on its sign, and span 0.14 eV (1% of ωB97M-V's).", "of_which_eV": {"zero-point": -0.07, "spin–orbit": 0.0}, "dissociation_energy_of_Nb(SH)2⁺_into_these_in_ωB97M-V_eV": 6.73}, {"dissociative attachment": "e⁻ + Nb(SH)2 → Nb(SH)⁻ + SH", "eV": {"ωB97M-V": 2.77, "PBE0-D3(BJ)": 2.91, "r²SCAN-D4": 2.95, "B2GP-PLYP-D3(BJ)": 2.94, "CCSD(T)": 2.73}, "agreement": "They agree on its sign, and span 0.22 eV (8% of ωB97M-V's).", "of_which_eV": {"zero-point": -0.07, "spin–orbit": -0.04}, "dissociation_energy_of_Nb(SH)2⁻_into_these_in_ωB97M-V_eV": 4.2}, {"dissociative attachment": "e⁻ + Nb(SH)2 → Nb(SH) + SH⁻", "eV": {"ωB97M-V": 1.43, "PBE0-D3(BJ)": 1.45, "r²SCAN-D4": 1.43, "B2GP-PLYP-D3(BJ)": 1.6, "CCSD(T)": 1.53}, "agreement": "They agree on its sign, and span 0.17 eV (12% of ωB97M-V's).", "of_which_eV": {"zero-point": -0.07, "spin–orbit": 0.0}, "dissociation_energy_of_Nb(SH)2⁻_into_these_in_ωB97M-V_eV": 2.86}, {"ion pair": "e⁻ + Nb(SH)2 → Nb(SH)⁺ + SH⁻ + e⁻", "eV": {"ωB97M-V": 8.34, "PBE0-D3(BJ)": 8.51, "r²SCAN-D4": 8.56, "B2GP-PLYP-D3(BJ)": 8.54, "CCSD(T)": 8.56}, "agreement": "They agree on its sign, and span 0.22 eV (3% of ωB97M-V's).", "of_which_eV": {"zero-point": -0.07, "spin–orbit": -0.01}}]}], "notes": ["In ωB97M-V the lowest dissociative ionisation here is e⁻ + Nb(SH)2 → Nb(SH)⁺ + SH + 2 e⁻, at 10.60 eV. It's the lowest in the other methods too.", "In ωB97M-V the lowest dissociative attachment here is e⁻ + Nb(SH)2 → Nb(SH) + SH⁻, at 1.43 eV. It's the lowest in the other methods too."]}, "structures": [{"species": "Nb(SH)2", "spin": "quartet", "⟨S²⟩_in_ωB97M-V": 3.76, "spins_relaxed": ["doublet", "quartet"], "electronic_energies_of_other_low_spins_over_this_one_eV": {"doublet": {"ωB97M-V": 0.35, "PBE0-D3(BJ)": 0.45, "r²SCAN-D4": 0.38, "B2GP-PLYP-D3(BJ)": 0.38, "note": "This is a mixture of spins (⟨S²⟩ is 1.42 in ωB97M-V), so the pure doublet's gap may differ much."}}, "starts_relaxed": {"by the learned potential": 38, "by DFT": 13}, "in_ωB97X-D3(BJ)": {"parts": [{"part": "Nb", "count": 1, "Hirshfeld_charge_e": 0.38, "Hirshfeld_spin": 2.88}, {"part": "SH", "count": 2, "distances_Å": {"Nb–S": 2.352}, "Hirshfeld_charge_e": -0.19, "Hirshfeld_spin": 0.06}], "angles_degrees": {"S–Nb–S": [137]}, "zero_point_energy_eV": 0.458, "harmonic_wavenumbers_cm⁻¹": "73 141 155 341 357 483 561 2636 2637", "atoms_Å": "Nb 0.000 0.000 0.000; S 0.261 -0.875 -2.168; H 1.149 0.123 -2.385; S -1.619 -0.104 1.703; H -0.631 0.247 2.561"}}, {"species": "Nb(SH)2⁺", "spin": "triplet", "⟨S²⟩_in_ωB97M-V": 2.03, "spins_relaxed": ["singlet", "triplet", "quintet"], "electronic_energies_of_other_low_spins_over_this_one_eV": {"singlet": {"ωB97M-V": 0.23, "PBE0-D3(BJ)": 0.28, "r²SCAN-D4": 0.28, "B2GP-PLYP-D3(BJ)": 0.24, "note": "This is a mixture of spins (⟨S²⟩ is 0.99 in ωB97M-V), so the pure singlet's gap may differ much. It's probably about twice as large."}}, "starts_relaxed": {"by the learned potential": 48, "by DFT": 13}, "in_ωB97X-D3(BJ)": {"parts": [{"part": "Nb", "count": 1, "Hirshfeld_charge_e": 0.87, "Hirshfeld_spin": 1.94}, {"part": "SH", "count": 2, "distances_Å": {"Nb–S": 2.257}, "Hirshfeld_charge_e": 0.06, "Hirshfeld_spin": 0.03}], "angles_degrees": {"S–Nb–S": [105]}, "zero_point_energy_eV": 0.48, "harmonic_wavenumbers_cm⁻¹": "63 126 182 441 463 524 580 2650 2706", "atoms_Å": "Nb 0.000 0.000 0.000; S -0.488 -1.254 -1.812; H 0.785 -1.399 -2.245; S -1.889 -0.028 1.239; H -2.760 -0.599 0.387"}}, {"species": "Nb(SH)2⁻", "spin": "quintet", "⟨S²⟩_in_ωB97M-V": 6.01, "spins_relaxed": ["singlet", "triplet", "quintet"], "electronic_energies_of_other_low_spins_over_this_one_eV": {"triplet": {"ωB97M-V": 0.02, "PBE0-D3(BJ)": 0.38, "r²SCAN-D4": 0.44, "B2GP-PLYP-D3(BJ)": 0.08}, "singlet": {"ωB97M-V": 0.37, "PBE0-D3(BJ)": 0.62, "r²SCAN-D4": 0.49, "B2GP-PLYP-D3(BJ)": 0.3, "note": "This is a mixture of spins (⟨S²⟩ is 0.99 in ωB97M-V), so the pure singlet's gap may differ much."}}, "starts_relaxed": {"by the learned potential": 66, "by DFT": 16}, "in_ωB97X-D3(BJ)": {"parts": [{"part": "Nb", "count": 1, "Hirshfeld_charge_e": -0.11, "Hirshfeld_spin": 3.72}, {"part": "SH", "count": 2, "distances_Å": {"Nb–S": 2.46}, "Hirshfeld_charge_e": -0.45, "Hirshfeld_spin": 0.14}], "angles_degrees": {"S–Nb–S": [145]}, "zero_point_energy_eV": 0.458, "harmonic_wavenumbers_cm⁻¹": "47 169 266 294 326 449 495 2673 2674", "atoms_Å": "Nb 0.000 0.000 0.000; S 0.549 0.384 -2.367; H 1.477 1.347 -2.223; S -1.412 0.698 1.890; H -0.637 1.679 2.390"}}], "notes_on_the_results": {"doubts": ["The triplet of Nb(SH)2⁻ lies too close to its quintet to be sure of its spin.", "The methods disagree on the spin of Nb(SH)⁻: the sextet is lower in PBE0-D3(BJ) and r²SCAN-D4, by up to 0.22 eV. The relaxed Nb(SH)⁻ is taken as the quartet in every method.", "In the reference determinant of CCSD(T), Nb(SH)⁻ is a mixture of spins (⟨S²⟩ is 4.10, against 3.75 for a pure quartet), which makes CCSD(T) and B2GP-PLYP-D3(BJ) less sure.", "In the reference determinant of B2GP-PLYP-D3(BJ), Nb(SH)2⁻ at the neutral's structure is a mixture of spins (⟨S²⟩ is 2.31, against 2.00 for a pure triplet), which makes B2GP-PLYP-D3(BJ) less sure."]}, "run_times": ["search over shapes, conformers and spins, with the learned potential OrbMol-v2, 2 runs (3 to 5 atoms): 13 to 28 s each on 4 vCPUs (AMD EPYC).", "ωB97X-D3(BJ) relaxations of a neutral species, with its vibrations, and its single points in four functionals and with spin–orbit coupling, and its ions at that structure, its Hartree–Fock orbitals and its dipole in small fields, in PySCF, 3 runs (2 to 5 atoms): 40 to 764 s each on 4 vCPUs (AMD EPYC).", "CCSD(T) in a quadruple-zeta basis, in PySCF, 6 runs (5 atoms): 200 to 506 s each on 8 vCPUs (AMD EPYC).", "search over the ions' shapes, conformers and spins, with the learned potential OrbMol-v2, 2 runs (3 to 5 atoms): 17 to 47 s each on 4 vCPUs (AMD EPYC).", "ωB97X-D3(BJ) relaxations of a cation, with its vibrations, and its single points in four functionals and with spin–orbit coupling, in PySCF, 3 runs (2 to 5 atoms): 25 to 739 s each on 4 vCPUs (AMD EPYC, Intel Xeon).", "ωB97X-D3(BJ) relaxations of an anion, with its vibrations, and its single points in four functionals and with spin–orbit coupling, in PySCF, 3 runs (2 to 5 atoms): 28 to 1,181 s each on 4 vCPUs (AMD EPYC).", "CCSD(T) in a quadruple-zeta basis, in PySCF, 6 runs (2 to 3 atoms): 8 to 295 s each on 4 vCPUs (AMD EPYC)."]}